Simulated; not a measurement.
{"formula": "TiFeGe2", "space_group": "Pbam", "property": "magnetic ground state among collinear orders", "method": {"name": "r²SCAN", "program": "dft", "known_error": "On metals of V to Ni other than oxides and halides in our tests, it told rightly whether a magnet has a net moment or is an antiferromagnet in 82 of 96, made strong magnets' net moments 14% too large on average, and gave moments to 13 of 22 that have no magnetic order. Its competing phases and elements may have used any of our builds. Put on one zero, their energies agreed within 0.13 meV per atom in nine of ten, but about one magnetic run in fifty ended in another state."}, "notes": ["The moments are spins alone, and a site's is that within a sphere whose radius is about 0.4 of its atom's shortest bond.", "A label such as Ti2 counts that element's sites, in the structure's order.", "r²SCAN puts the magnetic metals Cr, Fe and Co too low in energy beside many of their compounds, so one that has been made can seem unstable, most of all where that element is among its competing phases.", "Plain r²SCAN's moments in the antiferromagnetic metals that we tested were about right where the measured ones are large, but 1 to 2 μB too high where those are about 2 μB or less. Plain r²SCAN also gives moments, small or large, to many metals that have no magnetic order."], "caution": "Some of these results are doubtful; see the notes after them.", "structure": {"cell": {"a": 8.986, "b": 9.809, "c": 7.842}, "sites": [["Ti", "4g", 0.1689, 0.1827, 0], ["Ti", "8i", 0.1696, 0.4546, 0.2414], ["Fe", "4e", 0, 0, 0.2447], ["Fe", "8i", 0.083, 0.7536, 0.2468], ["Ge", "4g", 0.0388, 0.6197, 0], ["Ge", "4g", 0.1375, 0.9036, 0], ["Ge", "4h", 0.0365, 0.6219, 0.5], ["Ge", "4h", 0.1367, 0.9102, 0.5], ["Ge", "8i", 0.1715, 0.1839, 0.3385]], "relaxed_in": "r²SCAN", "starting_structure": "a calculated one from the Materials Project"}, "values": {"magnetic_order": "antiferromagnetic", "kind_of_order_is_decided_in_this_method": true, "net_moment_μB_per_formula_unit": 0.0, "site_moments_μB": {"Ti2": [0.3, -0.3], "Fe1": [2.43, -2.43], "Fe2": [2.19, -2.19]}, "list_of_orders": [{"order": "the ground state's order (spins opposed in none of the Fe1–Fe2 pairs at 2.52 Å, all of the Fe1–Fe1 pairs at 3.88 Å, all of the Fe2–Fe2 pairs at 3.95 Å and none at 4.48 Å)", "energy_meV_per_magnetic_atom": -31}, {"order": "spins opposed in none of the Fe1–Fe2 pairs at 2.52 Å, none of the Fe1–Fe1 pairs at 3.88 Å, half of the Fe2–Fe2 pairs at 3.95 Å and none at 4.48 Å", "energy_meV_per_magnetic_atom": -18.8}, {"order": "spins opposed in none of the Fe1–Fe2 pairs at 2.52 Å, all of the Fe1–Fe1 pairs at 3.88 Å, half of the Fe2–Fe2 pairs at 3.95 Å and none at 4.48 Å", "energy_meV_per_magnetic_atom": -6.0}, {"order": "parallel spins", "energy_meV_per_magnetic_atom": 0}, {"order": "spins opposed in all of the Fe1–Fe2 pairs at 2.52 Å, all of the Fe1–Fe1 pairs at 3.88 Å, all of the Fe2–Fe2 pairs at 3.95 Å and all at 4.48 Å", "energy_meV_per_magnetic_atom": 117}]}, "ground_state": {"method": "r²SCAN", "program": "dft", "energy_above_hull_meV_per_atom": 31}, "notes_on_the_results": {"notes": ["By their coarse meshes of k-points, the list's energies can be several meV off.", "Spins are parallel out to 2.53 Å, and opposed in all of the Fe1–Fe1 pairs at 3.84 Å and in all of the Fe2–Fe2 pairs at 3.87 Å. The spins form alternating (001) layers, 4.0 Å apart.", "This is the lowest state found from 69 collinear starts. The list's distances and energies, per Fe, are from rougher runs with fewer k-points, on the structure relaxed from parallel spins. With the two compared states relaxed and with the full k-points, this state lies 39 meV per Fe below parallel spins. The list leaves out further states, from +1.2 up."]}}